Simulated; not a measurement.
{"formula": "Co2RuInN", "space_group": "P4/mmm", "property": "Mössbauer parameters", "of": {"nucleus": "99Ru"}, "method": {"name": "r²SCAN", "program": "dft", "known_error": "In our tests its isomer shifts missed 11 measured ones by 0.06 mm/s on average, of a range of 1.9."}, "notes": ["The parameters are for atoms at rest. Velocities are for the γ ray of 89.4 keV. The coupling is eQVzz, for the excited level's tabulated quadrupole moment Q of +231 mb (Stone, IAEA, INDC(NDS)-0833, 2021).", "The hyperfine field rests on the calculated magnetic order, leaves out its orbital and dipolar parts, which can be as large, and isn't given as a value. In our tests on two oxides, with parallel spins, it was 0.9 and 2.9 times the measured one.", "The isomer shift is against Ru metal, from the density at the nucleus by a straight line that is fitted to the measured shifts of 11 sites. Four of those are complex ions, which we calculated in salts of our own choice. We haven't compared this nucleus's calculated couplings with measured ones.", "Spin–orbit coupling is left out, which can move the gradients at and beside In. In our tests it moved some heavy elements' by next to nothing, and Bi's in Bi₂Se₃ by over half.", "The gradients are those of the magnetic state, whose order, uneven filling of the orbitals or slight distortion can give a site a gradient or an asymmetry that the structure's symmetry forbids.", "The gradient at Ru depends on how its open d shell is filled, which spin–orbit coupling, left out here, can change. In our tests on four salts of Fe with nearly degenerate d orbitals, the splittings were mostly 1.6 to 3 times too large.", "A range runs over a site's atoms, which the magnetic state makes differ.", "The remaining notes are on the crystal's structure and ground state.", "r²SCAN can give a metal moments that are too large, or that the real one lacks, and can choose the wrong order.", "r²SCAN puts the magnetic metals Cr, Fe and Co too low in energy beside many of their compounds, so this crystal's energy above the hull may be too high."], "caution": "The crystal's structure or ground state is in some doubt; see the notes after the results.", "values": {"sites": {"Ru": {"isomer_shift_mm_per_s": {"from": -0.65, "to": -0.54}, "quadrupole_coupling_mm_per_s": {"from": -0.08, "to": 0.24}, "Vzz_1e21_V_per_m2": {"from": -1.08, "to": 3.12}, "asymmetry": 0, "Vzz_axis": "along c (towards a neighbouring N)", "contact_hyperfine_field_T": null}}}, "structure": {"cell": {"a": 3.863, "c": 4.06}, "sites": [["Co", "2e", 0, 0.5, 0.5], ["Ru", "1a", 0, 0, 0], ["In", "1c", 0.5, 0.5, 0], ["N", "1b", 0, 0, 0.5]], "relaxed_in": "r²SCAN", "starting_structure": "a calculated one from the Alexandria database"}, "ground_state": {"method": "r²SCAN", "program": "dft", "energy_above_hull_meV_per_atom": 116, "magnetic_order": "ferrimagnetic", "kind_of_order_is_decided_in_this_method": false}, "notes_on_the_results": {"notes": ["At Ru the calculation gives a contact hyperfine field of −14.2 to +15.6 T, counted as positive along the crystal's net spin moment.", "By Löwdin's projections, Ru's d orbitals hold 7.38 electrons, and dxy + dx²−y² − (dxz + dyz)/2 − dz² is +0.71, with z along the axis of Vzz. These counts move charge from anions to cations, so they compare only between sites with like neighbours, and to about 0.03 electron. A positive imbalance makes Vzz more positive, but uneven p orbitals, which aren't counted, often outweigh it.", "The remaining notes are on the crystal's structure and ground state.", "In its magnetic order, a distortion shifts atoms by up to 0.06 Å, which is averaged out in the structure that is given."]}, "run_times": {"this_property": ["r²SCAN single point with electric field gradients, with its SCF unconverged (20 atoms, 864 k-points, spin-polarised): 7.0 min on 16 vCPUs (Intel Xeon).", "r²SCAN single point with electric field gradients (20 atoms, 864 k-points, spin-polarised): 16 min on 32 vCPUs (Intel Xeon).", "r²SCAN single point with electric field gradients (20 atoms, 507 k-points, spin-polarised): 11 min on 16 vCPUs (AMD EPYC).", "r²SCAN single point (20 atoms, 392 k-points, spin-polarised): 16 min on 16 vCPUs (Intel Xeon).", "Together these used 18 vCPU-hours."]}}